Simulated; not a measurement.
{"formula": "RbCoTiS3", "space_group": "P2_1/m", "property": "refractive index and optical absorption", "method": {"name": "r²SCAN by independent particles, moved to HSE06's gap, without excitons, local fields, phonons or spin–orbit coupling", "program": "dft", "known_error": "We have no test on magnets, and in our tests on 54 other crystals with direct gaps over 1.2 eV, it missed the refractive index measured below the gap by 3% on average."}, "notes": ["HSE06 can open a false gap in a magnetic chalcogenide, pnictide or intermetallic compound of V, Cr, Fe, Co or Ni that is really a metal, or make a real gap far too wide: in one of our tests three times the measured one.", "The onsets share the error of HSE06's gap. In our tests on 44 magnetic insulators of 3d metals, HSE06 missed the measured gap, mostly an edge of absorption, by 0.7 eV on average, and was usually too wide.", "Coordinates of k are in the reciprocal axes of the conventional cell.", "The remaining notes are on the crystal's structure and ground state.", "r²SCAN's large moments can open a gap in a chalcogenide or pnictide of Fe, Co or Ni that is really a metal, as FeSe is, though a real gap may also be over twice as wide.", "r²SCAN can choose the wrong magnetic order, or give one to a crystal that really has none.", "r²SCAN puts the magnetic metals Cr, Fe and Co too low in energy beside many of their compounds, so this crystal's energy above the hull may be too high."], "caution": "Some of these results are doubtful; see the notes after them.", "structure": {"cell": {"a": 8.586, "b": 3.585, "c": 9.344, "beta": 115.17}, "sites": [["Rb", "2e", 0.2372, 0.25, 0.2536], ["Co", "2e", 0.0787, 0.25, 0.611], ["Ti", "2e", 0.6872, 0.25, 0.1586], ["S", "2e", 0.1278, 0.25, 0.8652], ["S", "2e", 0.5216, 0.25, 0.8628], ["S", "2e", 0.7857, 0.25, 0.4427]], "relaxed_in": "r²SCAN", "starting_structure": "a calculated one from the Alexandria database"}, "values": {"refractive_index_at_long_wavelengths": 3.05, "electronic_permittivity": 9.51, "refractive_index_at_589_nm": 2.88, "refractive_index_at_589_nm_by_polarisation": {"at 55° from c": 3.26, "along b": 2.77, "at 30° from a": 2.61}, "birefringence_at_long_wavelengths": 1.162, "birefringence_at_589_nm": 0.651, "abbe_number": null, "onset_of_direct_absorption_at_1_per_μm_eV": 1.0, "onset_above_band_gap_eV": 0.11, "onset_of_direct_absorption_at_10_per_μm_eV": 1.62, "direct_absorption_at_589_nm_per_μm": 29, "efficiency_of_an_ideal_solar_cell_0.5_μm_thick_by_direct_absorption_percent": 26.4}, "ground_state": {"method": "r²SCAN", "program": "dft", "energy_above_hull_meV_per_atom": 1, "magnetic_order": "antiferromagnetic"}, "notes_on_the_results": {"notes": ["Every transition is moved up by 0.52 eV, which makes the least direct gap 1.00 eV, as in HSE06. The band gap in HSE06 is 0.89 eV, and without phonons nothing is absorbed between the two.", "The transition across r²SCAN's least direct gap, at a point near k = (0.09, 0, 0.22), is weak: its Kane energy 2|p|²/m is 0.08 eV, as a mean over polarisations. The first transition at that point whose mean Kane energy is 1 eV or more lies 2.26 eV higher.", "Some polarisation reaches 1 per μm at 1.00 eV, and at 1.79 eV all of them do, a spread of 0.79 eV. The first polarisation lies at 56° from c and the last at 32° from c, 88° apart.", "Up to 8 eV, the mean ε₂, smoothed by 0.1 eV, has peaks of 9.0 at 2.1 eV and 5.5 at 5.6 eV.", "Light of 589 nm lies above the direct gap, so the index there is the real part of a complex one, which we haven't tested and which can change fast with the wavelength. The mean index doesn't rise from 656 nm to 486, where it is 3.55 and 2.68, so it has no Abbe number.", "The mean indices, the absorption, its onsets and the efficiency are from n and k averaged over the three principal polarisations, whose permittivities are the eigenvalues of the complex tensor. The electronic permittivity is the mean of those eigenvalues in the static limit, and so needn't be the mean index squared. At 589 nm the three polarisations have indices of 2.60, 2.77 and 3.26, and coefficients 4πk/λ of 3.6, 31 and 52 per μm. The onsets that are given for single polarisations are for linear ones, which needn't be these. Where the polarisations differ much, a real film or powder can be far from their mean, depending on its grains' size and orientation.", "Sunlight (AM1.5G) offers 52.1 mA/cm² above the band gap of 0.89 eV, of which a film 500 nm thick on a mirror, with no reflection at its front, absorbs 48.0 by direct transitions. With only the radiative loss of a perfect absorber with that gap, a film's efficiency would be 26.4%. That is as uncertain as the absorption near the edge.", "The shift exceeds the gap that it corrects, so the strength of the absorption near the edge is uncertain. Where that absorption is strong, the index is uncertain too, even at long wavelengths. In a magnet one shift for all transitions is crude, and those within an ion's own shell, which colour many such crystals, are missing.", "The remaining notes are on the crystal's structure and ground state.", "Against the structure on which the magnetic orders were first compared, the lowest one's relaxation shifts atoms by up to 0.09 Å."]}, "run_times": {"this_property": ["HSE06 single point with band energies, 2 runs (12 atoms, 36 k-points, bands at 6 k-points, spin-polarised): 63 s to 1.8 min each on 16 vCPUs (Intel Xeon).", "PBEsol+U single point, 2 runs (12 atoms, 12 k-points, spin-polarised): 10 to 14 s each on 4 vCPUs (Intel Xeon).", "PBEsol+U search for the lowest filling of the orbitals (12 atoms, 12 k-points, spin-polarised, light settings): 56 s on 4 vCPUs (Intel Xeon).", "r²SCAN single point with independent-particle optics (12 atoms, 180 k-points, 90-point k-mesh for the optics, 126 bands, k·p interpolation between the k-points, spin-polarised): 1.8 min on 16 vCPUs (Intel Xeon).", "r²SCAN single point with independent-particle optics (12 atoms, 180 k-points, 1 k-point for the optics, 36 empty bands, spin-polarised): 81 s on 16 vCPUs (Intel Xeon).", "Together these used 1.7 vCPU-hours."]}}